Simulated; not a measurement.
{"formula": "K2CdPb", "space_group": "Cmcm", "property": "refractive index and optical absorption", "method": {"name": "r²SCAN by independent particles, moved to HSE06's gap, without excitons, local fields, phonons or spin–orbit coupling", "program": "our DFT code", "known_error": "In our tests on 54 crystals with direct gaps over 1.2 eV, it missed the refractive index measured below the gap by 3% on average, while Abbe numbers were about a quarter too high, and absorption near the edge was often only half the measured."}, "notes": ["If p, d or f levels of Pb form a band edge, spin–orbit coupling mixes them, which can brighten a weak or forbidden transition, though not one that parity forbids, and can shrink the spread between polarisations.", "Coordinates of k are in the reciprocal axes of the conventional cell.", "The remaining notes are on the crystal's structure and ground state.", "A measured crystal that otherwise matches it is reported with a distortion to a lower symmetry, which the calculated one lacks.", "The crystal's relaxation began in space group Ama2 with 8 atoms in the primitive cell, and ended within 0.03 Å of the higher symmetry of space group Cmcm.", "The ground state's two gaps alone don't show whether spin–orbit coupling has inverted the bands.", "Without spin–orbit coupling, the gap in r²SCAN of a compound of Pb, Bi or Po can be far wider than the real one, as it is in PbTe and Bi₂Te₃."], "caution": "Some of these results are doubtful; see the notes after them.", "values": {"refractive_index_at_long_wavelengths": 3.8, "electronic_permittivity": 14.4, "refractive_index_at_589_nm": 2.82, "refractive_index_at_589_nm_by_polarisation": {"along a": 2.11, "along b": 3.16, "along c": 3.16}, "birefringence_at_long_wavelengths": 0.921, "birefringence_at_589_nm": 1.057, "abbe_number": null, "onset_of_direct_absorption_at_1_per_μm_eV": 0.46, "onset_above_band_gap_eV": 0.25, "onset_of_direct_absorption_at_10_per_μm_eV": 1.34, "direct_absorption_at_589_nm_per_μm": 78, "efficiency_of_an_ideal_solar_cell_0.5_μm_thick_by_direct_absorption_percent": 1.7}, "structure": {"cell": {"a": 11.027, "b": 8.646, "c": 6.504}, "sites": [["K", "8g", 0.1736, 0.354, 0.25], ["Cd", "4a", 0, 0, 0], ["Pb", "4c", 0, 0.7285, 0.25]], "relaxed_in": "r²SCAN", "starting_structure": "a measured one from the Crystallography Open Database"}, "ground_state": {"method": "r²SCAN", "program": "our DFT code", "energy_above_hull_meV_per_atom": 0, "magnetic_order": "none"}, "repeats": [{"of": "an absorption spectrum", "report": ["Where the record gives no value, any figure that this repeat has for it isn't a value either.", "Optical spectrum by independent particles, in VASP with r²SCAN, on the structure that r²SCAN relaxed in our DFT code, without excitons, local fields, phonons or spin–orbit coupling. It takes from our DFT code what the highest bands add to ε₁. VASP's own direct gap at our DFT code's k-point is 0.34 eV, against 0.34 in our DFT code. VASP's spectrum is moved to the first run's gaps in HSE06, which weren't repeated here. VASP's usual k-meshes left some of the spectrum's values unsettled, so they are all from a denser run.", "It gives: Kane energy of the transition across the least direct gap, 0.44 eV; absorption coefficient at 589 nm, 76.71 per μm; electronic permittivity by independent particles, 14.09; limiting solar efficiency of a film 500 nm thick, 1.7%.", "What follows moves so much on a coarser k-mesh that VASP's result doesn't count as converged, and so it is set aside: photon energy at which absorption reaches 1 per μm, 0.54 eV (0.60 eV on the coarser); height of the onset of absorption above the band gap, 0.32 eV (0.39 eV on the coarser); spread of the onset of absorption between polarisations, 0.29 eV (0.23 eV on the coarser); refractive index at 589 nm, 3.21 (3.47 on the coarser); birefringence at 589 nm, 1.444 (1.752 on the coarser); long-wave birefringence by independent particles, 0.928 (0.944 on the coarser)."]}], "notes_on_the_results": {"notes": ["Every transition is moved up by 0.09 eV, which makes the least direct gap 0.43 eV, as in HSE06. The band gap in HSE06 is 0.21 eV, and without phonons nothing is absorbed between the two.", "The transition across r²SCAN's least direct gap, at the zone-boundary point k = (1, 0, 0), is weak: its Kane energy 2|p|²/m is 0.45 eV, as a mean over polarisations (1.3 along a, 0.00 along b and 0.00 along c). The first transition at that point whose mean Kane energy is 1 eV or more lies 1.39 eV higher.", "Some polarisation reaches 1 per μm at 0.43 eV, and at 0.77 eV all of them do, a spread of 0.34 eV. By axis, it is first reached at 0.43 eV along a, 0.77 eV along b and 0.77 eV along c.", "Up to 7 eV, the mean ε₂, smoothed, has a peak of 28 at 1.9 eV.", "Light of 589 nm lies above the direct gap, so the index there is the real part of a complex one, which we haven't tested and which can change fast with the wavelength. The mean index doesn't rise from 656 nm to 486, where it is 4.43 and 1.88, so it has no Abbe number.", "Sunlight (AM1.5G) offers 69.0 mA/cm² above the band gap of 0.21 eV, of which a film 500 nm thick on a mirror, with no reflection at its front, absorbs 64.0 by direct transitions. With only the radiative loss of a perfect absorber with that gap, a film's efficiency would be 1.7%.", "Spin–orbit coupling, which is left out, widens the least direct gap by 0.16 eV, and may move the onsets by as much.", "Spin–orbit coupling may invert these bands, which would make this spectrum's edge false.", "The onsets share the error of HSE06's gap. In our tests on 27 semiconductors to which it gave under 1 eV, HSE06 missed the measured gap by 0.2 eV on average."]}, "run_times": {"this_property": ["Our DFT code, HSE06 single point with band energies, 2 runs (8 atoms, 60 k-points): 22 s (bands at 4 k-points) and 35 s (bands at 5 k-points) on 16 vCPUs (AMD EPYC).", "Our DFT code, r²SCAN single point with independent-particle optics, 2 runs (8 atoms, 96 k-points): 15 s (1 k-point for the optics, 12 empty bands) and 7.8 min (53 empty bands) on 4 vCPUs (AMD EPYC).", "Together these used 47 vCPU-minutes."]}}